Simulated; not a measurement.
{"formula": "Ba2Al3Si", "space_group": "Pmm2", "property": "relaxed structure and formation energy", "method": {"name": "r²SCAN", "program": "dft", "known_error": "On alloys and other crystals with few anions or none in our tests, it missed measured formation enthalpies by 0.05 eV per atom and volumes by 1.5% on average. Its competing phases and elements may have used any of our builds. Put on one zero, their energies agreed within 0.13 meV per atom in nine of ten, but about one magnetic run in fifty ended in another state."}, "notes": ["A learned potential took the relaxation's first steps, and DFT finished it. No distortion of lower symmetry was looked for, except any that an order of spins or orbitals brings, so the crystal may be unstable against one.", "The hull is built from a list of measured and predicted phases of these elements, in the same method. Most of those were relaxed by a learned potential and then loosely by DFT, which in a few left the potential's cell as it was.", "The states at the Fermi level are averaged over about 0.1 eV.", "A label such as Ba1 counts that element's sites, in the structure's order.", "The formation energy is relative to bcc Ba, fcc Al and diamond Si.", "Our list of phases has no other structure of this formula, so none was compared."], "structure": {"cell": {"a": 4.456, "b": 5.198, "c": 7.716}, "sites": [["Ba", "1a", 0, 0, 0], ["Ba", "1c", 0.5, 0, 0.4884], ["Al", "1b", 0, 0.5, 0.3235], ["Al", "1b", 0, 0.5, 0.6637], ["Al", "1d", 0.5, 0.5, 0.8331], ["Si", "1d", 0.5, 0.5, 0.1587]], "relaxed_in": "r²SCAN", "before_relaxation": {"source": "a calculated one from the Alexandria database", "space_group": "Pmm2", "cell": {"a": 4.474, "b": 5.163, "c": 7.727}, "sites": [["Ba", "1a", 0, 0, 0], ["Ba", "1c", 0.5, 0, 0.4884], ["Al", "1b", 0, 0.5, 0.3233], ["Al", "1b", 0, 0.5, 0.6636], ["Al", "1d", 0.5, 0.5, 0.8339], ["Si", "1d", 0.5, 0.5, 0.159]]}}, "values": {"formation_energy_eV_per_atom": -0.37, "energy_above_hull_meV_per_atom": 15, "cohesive_energy_eV_per_atom": 3.62, "band_gap_eV": 0.0, "states_at_fermi_level_per_eV_per_atom": 0.52, "unenhanced_sommerfeld_coefficient_mJ_per_K2_per_mol_of_atoms": 1.22, "density_g_per_cm3": 3.56, "volume_Å3_per_atom": 29.79, "magnetic_order": "none", "dimensions_of_bonding": 3, "is_polar": true, "nearest_neighbours_Å": {"Al–Si": 2.51, "Al–Al": 2.58, "Ba–Al": 3.6, "Ba–Si": 3.64}, "neighbours": {"Ba1": "8 Al (2 at 3.60, 4 at 3.66 and 2 at 3.67 Å), 4 Si at 3.64 Å and 6 Ba (2 at 4.38, 2 at 4.46 and 2 at 4.53 Å)", "Ba2": "2 Si at 3.64 Å, 10 Al (4 at 3.65, 4 at 3.68 and 2 at 3.72 Å) and 6 Ba (2 at 4.38, 2 at 4.46 and 2 at 4.53 Å)", "Al1": "2 Si at 2.57 Å, 1 Al at 2.62 Å and 6 Ba (2 at 3.60 and 4 at 3.65 Å)", "Al2": "3 Al (2 at 2.58 and 1 at 2.62 Å) and 6 Ba (2 at 3.67 and 4 at 3.68 Å)", "Al3": "1 Si at 2.51 Å, 2 Al at 2.58 Å and 6 Ba (4 at 3.66 and 2 at 3.72 Å)", "Si": "3 Al (1 at 2.51 and 2 at 2.57 Å) and 6 Ba at 3.64 Å"}, "lowest_mixture_of_other_formulas": [{"formula": "Ba3Al2Si2", "space_group": "Immm", "share_of_atoms": 0.583, "formation_energy_eV_per_atom": -0.46, "structure_is_from": "the Materials Project"}, {"formula": "BaAl4", "space_group": "I4/mmm", "share_of_atoms": 0.417, "formation_energy_eV_per_atom": -0.28, "structure_is_from": "the Materials Project"}], "energy_above_that_mixture_meV_per_atom": 15}, "notes_on_the_results": {"notes": ["The relaxed crystal is itself among the listed phases, one from Alexandria.", "No lower state came from starting with parallel or opposed spins. The first, coarse run had moments, which died in the relaxation."]}, "run_times": {"relaxation_and_ground_state": ["The learned potential PET-MAD, first guess at the structure, which DFT may not use (6 atoms): 13 s on 4 vCPUs (AMD EPYC).", "r²SCAN single point, 11 runs: from 7 s (6 atoms, 180 k-points, light settings) to 28 s (12 atoms, 100 k-points, spin-polarised, light settings) on 4 vCPUs (AMD EPYC), summing to 2.8 min.", "r²SCAN single point (12 atoms, 96 k-points, spin-polarised, light settings): 10 s on 16 vCPUs (AMD EPYC).", "r²SCAN relaxation, 2 runs (6 atoms, 224 k-points, spin-polarised, 5 steps): 13 to 17 s each on 16 vCPUs (AMD EPYC).", "r²SCAN single point with band energies (6 atoms, 240 k-points, bands at 215 k-points): 6 s on 16 vCPUs (AMD EPYC).", "Together these used 24 vCPU-minutes."]}}